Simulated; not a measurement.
{"formula": "Fr2O2", "space_group": "Immm", "property": "electric field gradients and quadrupole couplings", "method": {"name": "r²SCAN+rVV10", "program": "dft", "known_error": "In our tests on 74 crystals, 83 quadrupole couplings of various elements lay typically 10% from the measured ones, and within 25% four times in five, though small ones can be far off."}, "notes": ["The gradients are for atoms at rest. Vzz is the tensor's principal value of largest size. A coupling is the size of eQVzz/h, for the isotope's tabulated quadrupole moment Q (Stone, IAEA, INDC(NDS)-0833, 2021).", "We haven't compared a gradient at Fr with measurement, so the known error doesn't cover it.", "The values leave out spin–orbit coupling.", "The remaining notes are on the crystal's structure and ground state.", "Nearly all the compounds of Fr from which the hull is built are copies of like elements' compounds, so a missing competing phase is likelier than usual.", "The gap in r²SCAN+rVV10 is typically 20 to 30% too narrow, by our tests."], "caution": "Some of these results are doubtful; see the notes after them.", "structure": {"cell": {"a": 4.308, "b": 6.609, "c": 7.72}, "sites": [["Fr", "4i", 0, 0, 0.2516], ["O", "4g", 0, 0.3864, 0]], "relaxed_in": "r²SCAN+rVV10", "starting_structure": "a guess, made by putting other elements into another crystal's structure, with its cell estimated from like compounds, by learned potentials and a fit to DFT's volumes"}, "values": {"sites": {"Fr": {"Vzz_1e21_V_per_m2": 3.71, "asymmetry": 0.84}, "O": {"Vzz_1e21_V_per_m2": 29.2, "asymmetry": 0.04, "Vzz_axis": "along b (towards a neighbouring O)", "isotope": "17O", "quadrupole_coupling_size_MHz": 18.1, "highest_NQR_line_MHz": 5.42}}}, "ground_state": {"method": "r²SCAN+rVV10", "program": "dft", "energy_above_hull_meV_per_atom": 0, "magnetic_order": "none"}, "notes_on_the_results": {"notes": ["By Löwdin's projections, O's p orbital along the axis of Vzz holds 1.07 electrons, and the two across it 1.91 each on average. These counts move charge from anions to cations, so they compare only between sites with like neighbours, and to about 0.03 electron. In our tests such counts followed large changes of a gradient, but not always those of about 10%.", "Where the asymmetry is near 1, Vzz's sign and axis say little."]}, "run_times": {"this_property": ["r²SCAN+rVV10 single point with electric field gradients (4 atoms, 360 k-points): 18 s on 4 vCPUs (Intel Xeon).", "r²SCAN+rVV10 single point (4 atoms, 360 k-points): 17 s on 4 vCPUs (Intel Xeon).", "Together these used 2.3 vCPU-minutes."]}}